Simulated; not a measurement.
{"formula": "SrMgCoF6", "space_group": "P-31c", "property": "dielectric response", "method": {"name": "r²SCAN+U (U = 2.3 eV on Co) finite displacements for the vibrations and the Born charges, by forces and Berry phases, and HSE06 perturbation theory for the electronic permittivity, at 0 K, in its magnetic order", "program": "dft", "known_error": "In our tests of this method on magnetic insulators in which HSE06 gave a value, most of them with a U, the electronic permittivity was typically 5% from the measured one (12 crystals, whose mean errors reached 10%), and the static one typically 7% (15, many measured at room temperature, whose mean errors reached 21%)."}, "notes": ["Perturbation theory here doesn't take r²SCAN with spin, so the electronic permittivity is HSE06's, on the same structure.", "The indices and the reflectance, at normal incidence, hold well below the gap and above the vibrations, and the polarisability is by Clausius and Mossotti's relation. A single permittivity is a mean over directions, and the single index and the reflectance follow from the mean electronic permittivity. The principal indices are listed lowest first, and the birefringence is their spread.", "Tensors have x along a and y in the plane of a and b, and a Born tensor is that of the atom at its site's listed position, with a row for each direction of the field.", "The listed frequencies are harmonic, at Γ and transverse, with each degenerate set given once. Stability away from Γ wasn't calculated.", "The remaining notes are on the crystal's structure and ground state.", "In our tests on five chlorides and bromides, the gap in r²SCAN with a U was up to 1.5 eV too narrow. We have tested no fluoride, whose gap may be several eV too narrow.", "r²SCAN+U can choose the wrong magnetic order, or give one to a crystal that really has none."], "caution": "The crystal's structure or ground state is in some doubt; see the notes after the results.", "structure": {"cell": {"a": 5.3, "c": 10.347}, "sites": [["Sr", "2b", 0, 0, 0], ["Mg", "2c", "1/3", "2/3", 0.25], ["Co", "2d", "2/3", "1/3", 0.25], ["F", "12i", 0.0083, 0.3667, 0.1446]], "relaxed_in": "r²SCAN+U (U = 2.3 eV on Co)", "starting_structure": "a calculated one from the Alexandria database"}, "values": {"static_permittivity": 6.2, "electronic_permittivity": 2.03, "ionic_permittivity": 4.16, "refractive_index": 1.43, "principal_refractive_indices": [1.417, 1.43, 1.43], "birefringence": 0.014, "reflectance_below_the_gap": 0.031, "electronic_polarisability_Å3_per_formula_unit": 7.7, "static_permittivity_tensor": [[5.75, 0, 0], [0, 5.75, 0], [0, 0, 7.09]], "electronic_permittivity_tensor": [[2.05, 0, 0], [0, 2.05, 0], [0, 0, 2.01]], "born_charges_e": [{"site": "Sr", "mean": 2.45, "tensor": [[2.36, -0.06, 0], [0.06, 2.36, 0], [0, 0, 2.65]]}, {"site": "Mg", "mean": 1.98, "tensor": [[2.1, 0, 0], [0, 2.1, 0], [0, 0, 1.73]]}, {"site": "Co", "mean": 2.07, "tensor": [[2.15, 0, 0], [0, 2.15, 0], [0, 0, 1.92]]}, {"site": "F", "mean": -1.08, "tensor": [[-1.2, 0, 0.24], [0, -1.0, -0.22], [0.25, -0.23, -1.05]]}], "infrared_active_frequencies_cm-1": [99, 106, 121, 139, 163, 204, 260, 279, 305, 326, 360, 381, 423, 445], "permittivity_that_each_adds": [1.18, 0.02, 0.01, 1.25, 0.0, 0.09, 0.11, 0.0, 0.13, 0.01, 0.13, 0.8, 0.28, 0.16], "other_optical_frequencies_cm-1": [87, 102, 134, 156, 168, 205, 213, 224, 244, 285, 305, 327, 370, 385, 399, 403, 450, 454, 463, 522], "highest_polar_longitudinal_frequency_cm-1": 535}, "ground_state": {"method": "r²SCAN+U", "program": "dft", "energy_above_hull_meV_per_atom": 25, "magnetic_order": "ferromagnetic", "kind_of_order_is_decided_in_this_method": false}, "notes_on_the_results": {"notes": ["Of the 4.16 that the ions add to the mean permittivity, 1.25 comes from the vibration at 139 cm⁻¹ (kinetic energy 58% Sr and 35% F), 1.18 from that at 99 cm⁻¹ (67% F and 32% Sr) and 0.80 from that at 381 cm⁻¹ (67% F, 21% Mg and 12% Co). The polar vibrations' mean frequency, weighted by what each adds and taken over inverse squares, is 143 cm⁻¹.", "The lowest optical vibration's kinetic energy is 59% F, 31% Co and 11% Mg, and the highest one's 51% F and 40% Mg.", "The structure's symmetry forbids piezoelectricity.", "For comparison, the crystal was relaxed again and calculated wholly in PBEsol, with a U of 3.32 eV on Co. Its volume there is 0.4% smaller. Its gap on the k-mesh is then 3.46 eV. That gives a mean electronic permittivity of 2.21 and a static one of 6.56, with the lowest vibration at 86 cm⁻¹. That relaxation, and any run in PBEsol with phonons or Berry phases, count in this record's times, but not in its values.", "The remaining notes are on the crystal's structure and ground state.", "The magnetic order is undecided, since the lowest states are too close to rank with confidence."]}, "run_times": {"this_property": ["r²SCAN+U finite-difference Γ-point phonons with their ground state (18 atoms, 48 k-points, spin-polarised): 2.4 min on 16 vCPUs (AMD EPYC).", "r²SCAN+U single point with Berry-phase polarisation (18 atoms, 75 k-points, spin-polarised): 14 s on 4 vCPUs (AMD EPYC).", "r²SCAN+U single point with Berry-phase polarisation, 9 runs (18 atoms, 75 k-points, spin-polarised): 21 to 30 s each on 16 vCPUs (AMD EPYC), summing to 4.0 min.", "HSE06 single point (18 atoms, 12 k-points, spin-polarised): 46 s on 16 vCPUs (AMD EPYC).", "HSE06 DFPT permittivity and Born charges with their ground state (18 atoms, 12 k-points, further k-points of its own for the field's response, spin-polarised): 2.9 min on 16 vCPUs (AMD EPYC).", "PBEsol+U single point, 5 runs (18 atoms, spin-polarised): from 8 s (32 k-points, light settings) to 22 s (196 k-points) on 4 vCPUs (AMD EPYC), summing to 61 s.", "PBEsol+U search for the lowest filling of the orbitals, 2 runs (18 atoms, 12 k-points, spin-polarised, light settings): 5 to 44 s each on 4 vCPUs (AMD EPYC).", "PBEsol+U relaxation (18 atoms, 48 k-points, spin-polarised, 5 steps): 21 s on 4 vCPUs (AMD EPYC).", "PBEsol+U single point with band energies (18 atoms, 196 k-points, bands at 36 k-points, spin-polarised): 12 s on 16 vCPUs (AMD EPYC).", "PBEsol+U single point with band energies (18 atoms, 196 k-points, bands at 9 k-points, spin-polarised): 22 s on 4 vCPUs (AMD EPYC).", "PBEsol+U DFPT Γ-point phonons, permittivity and Born charges with their ground state (18 atoms, 48 k-points, spin-polarised): 6.3 min on 16 vCPUs (AMD EPYC).", "Together these used 4.6 vCPU-hours."]}}